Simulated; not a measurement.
{"title": "HCl breaking the Si–Si back bond of (*Si)₂(*SiCl)SiCl, on Si(100)-(2×1), with one Cl on each dimer atom (strained by +2%)", "sort": "cleavage of a back bond", "process": "chemical etching, by neutral molecules or atoms in a vacuum, with no ions, light or solvent", "equation": "(*Si)₂(*SiCl)SiCl + HCl(g) → (*Si)(*SiCl)SiCl₂ + *SiH", "notation": "A star marks an atom that is bound to the rest of the solid, a dot a dangling bond, and (g) one molecule or atom in the gas.", "surface": "Si(100)-(2×1), with one Cl on each dimer atom. The slab was stretched by 2% along both directions of its plane, and its held atoms kept their heights.", "molecules": ["HCl, hydrogen chloride"], "series": [{"series": "A molecule breaks one of a surface atom's bonds (the proton's relay: none; the surface: Si(100)-(2×1), with one Cl on each dimer atom; the site: 1; the bond: to *Si (a back bond); the atom's end groups: Cl; the atom's bonds to the solid: 3; the strain, in %: 2)", "what_changes": "the etchant", "here": "HCl"}, {"series": "A molecule breaks one of a surface atom's bonds (the etchant: HCl; the proton's relay: none; the surface: Si(100)-(2×1), with one Cl on each dimer atom; the site: 1; the atom's end groups: Cl; the atom's bonds to the solid: 3; the strain, in %: 2; the kind of bond: one to the solid)", "what_changes": "the bond", "here": "to *Si (a back bond)"}, {"series": "A molecule breaks one of a surface atom's bonds (the etchant: HCl; the proton's relay: none; the surface: Si(100)-(2×1), with one Cl on each dimer atom; the site: 1; the bond: to *Si (a back bond); the atom's end groups: Cl; the atom's bonds to the solid: 3)", "what_changes": "the strain, in %", "here": "2"}, {"series": "A molecule breaks one of a surface atom's bonds (the etchant: HX; the proton's relay: none; the surface: Si(100)-(2×1), with one X on each dimer atom; the site: 1; the bond: to *Si (a back bond); the atom's end groups: X; the atom's bonds to the solid: 3; the strain, in %: 2)", "what_changes": "the halogen X", "here": "Cl"}], "method": {"slab": "The slab was cut from the bulk crystal, with 7 atomic layers and an H-capped back. The lowest 2 layers and their H are held. For this record DFT relaxed all but the 32 held atoms of the slab's 80 (Si₅₆H₁₆Cl₈), in a periodic cell of 11.09 by 11.09 Å at 90° (1.23 nm²) that is 25 Å high. The cell's sides and the held atoms' places were set beforehand, with our DFT code, another plane-wave PAW code.", "dft": "Plane-wave PAW DFT in VASP 6.6.1, with a cutoff of 500 eV, a 2×2 mesh of k-points shifted from Γ by 0.5 and 0.5 of a step, Gaussian smearing of 0.01 eV and a dipole correction. Each gas is one molecule in a box, at the same cutoff. The PAW datasets are VASP's Cl_h, H_GW and Si, whose projectors are applied in real space on slabs. Structures were converged on r²SCAN+rVV10's own forces, to 0.03 eV/Å unless a doubt says otherwise, by our optimiser, in which a learned potential only chooses the next point. Each energy is then a single point from a fresh start, with its total moment held at a whole number. Where a closed shell on a slab had orbitals that polarise easily, or a narrow gap, a start with opposed moments was tried too, and a triplet if that won, if the gap was narrow or, in r²SCAN+rVV10, if one atom had filled and empty levels close together. A molecule with a small gap was tried at other total moments. Other methods began from r²SCAN+rVV10's moments, and on a slab kept an open shell's total. The lowest state is given, and that search can miss a lower one. The values in HSE06-D3(BJ), rev-vdW-DF2 and RPBE are such single points on r²SCAN+rVV10's structures, and not those methods' own minima or saddles. RPBE has no dispersion term, so can put a state that dispersion binds, as it does a large adsorbed molecule, far too high. Short launches in RPBE start each run, seed its spins, and print the charges of r²SCAN+rVV10's orbitals, which they then hold still. Their energies and forces, of which VASP can warn, aren't used. HSE06's exact exchange is on VASP's coarser grid (PRECFOCK = Fast), which by an estimate puts about 1% of such cases off by 0.02 to 0.05 eV, or over 10% of a small value.", "search": "Paths were searched with the potential PET-MAD (PET-MAD-S 1.6, learned from r²SCAN without spin), with D3(BJ) added. From 2 choices of reacting atoms it relaxed 99 poses with the bonds half made, tried to climb from 5 of them to saddles, and drove the bonds from 10 other starts, and found 11 paths, repeats included. 4 of the lowest paths were then tried in DFT. The record gives one that runs downhill from the gas if there is one, and otherwise the lowest, preferring those without side reactions. Each saddle has a negative curvature in DFT, and was followed down on both sides. A lower path, or another reaction altogether, may exist. Any barrier between the gas and the path's start wasn't searched for in DFT. Beside those counts, a second search from 24 new starts, with another learned potential, offered DFT one further path. The lowest product was also sought by a second search, from new starts.", "clusters": "A value “on a cluster” is the slab's in HSE06-D3(BJ), plus the named method's less HSE06-D3(BJ)'s on H16Cl2Si9, which is cut from each structure around the reacting atoms, with H on its 15 cut bonds. A gas is its own cluster. Those runs are PySCF's, all-electron and scalar-relativistic (X2C), with density fitting and no counterpoise correction. The functionals are in x2c-TZVPPall with added diffuse functions, and the VV10 and rVV10 terms are evaluated on densities that were converged without them. Whatever the cluster leaves out, such as most of a molecule's binding by dispersion, stays the hybrid's. As a test of the cut, the change from r²SCAN+rVV10 to HSE06-D3(BJ) in the barrier differs by 0.06 eV between cluster and slab, or 4% of that value. In six steps of deposition, ωB97M-V's values on a cluster lay a mean 0.07 eV (6%) from its values on the whole slab in our DFT code, mostly binding more, and 0.19 eV (25%) for one adsorption.", "zero_point_terms": "They are harmonic, from the vibrations of 10 atoms at and around the reacting bonds, with all the others held. DFT's are from central differences of 0.03 Å, which soften the turning of an X–H, so that a free H₂'s or HF's reads up to about 200i cm⁻¹. "}, "known_errors": ["Where 17 saddles from the same search were set against experiments, mostly for small molecules on silicon and metals, r²SCAN+rVV10's energy from the gas was off by 0.38 eV on average (70% of their mean size), and too low in 16. Against seven measured activation energies of eliminations from silanes, halodisilanes and germanes in the gas, r²SCAN+rVV10 with zero-point terms was off by 0.18 eV on average (8%), and missed our mark on the changes between like reactions (0.28 eV off, or about 100% of their mean size). On those molecules ωB97M-V (7%) and CCSD(T) (5%) met our marks. The highest step of one atom's removal didn't predict the measured activation energies of eight whole etches of Si and SiO₂, and missed our mark. Three of those, all by halogens or their atoms, had a stage for which no path to a stable product was found, and the other five were off by 0.8 eV on average (about 80%). These checks, and any counts of repeated searches, are from calculations in our DFT code, another code. The quickest 26 of 28 steps that were searched afresh in both codes had the same sort of outcome, though in one a search found only a part of the path. Their r²SCAN+rVV10 barriers and other energies differed by a mean 0.018 eV (under 2%), and by at most 0.05 eV but for two reaction energies (0.13 and 0.28 eV), whose searches probably found different products. The other 2 weren't compared.", "In a random 44 steps with a whole barrier, a harder search from another seed moved that by a mean 0.04 eV (3%), and lowered no highest saddle by over 0.05 eV, but in two it found only a barrier 0.3 or 0.5 eV (5 or 48%) higher. Of eight with a partial or stray path, it lowered one by 1.05 eV (75% of those barriers' mean). Of 11 with no barrier, it gave a saddle in one. ", "Energies are electronic ones, extrapolated to no smearing, with no zero-point, thermal or entropy terms and no spin–orbit coupling. They hold for this slab and coverage, and the slab's size wasn't varied for this case."], "reacting_bonds": {"mechanism_searched": "The reacting Si atom gains Cl, and the Si atom from which it parts gains H.", "site_and_mechanism": "directly", "bonds_to_form": ["Si49–Cl81", "Si41–H82"], "bonds_to_break": ["Cl81–H82", "Si49–Si41"]}, "outcome": "One saddle was found on the path.", "values": [{"quantity": "barrier", "definition": "The energy of the saddle less that of the adsorbed complex. The path itself starts 0.25 eV above the latter, and no barrier between those two was calculated.", "eV": {"r²SCAN+rVV10": 1.5, "HSE06-D3(BJ)": 1.56, "rev-vdW-DF2": 1.34, "RPBE": 2.06, "ωB97M-V on a cluster": 1.67}, "agreement": "The slab's 3 methods with dispersion span 0.22 eV, or 15% of r²SCAN+rVV10's value.", "zero_point_term_to_add_eV": {"r²SCAN+rVV10": -0.04}}, {"quantity": "saddle's energy from the gas", "definition": "The energy of the saddle less that of the reactants apart. It's negative where the saddle lies below the gas's level.", "eV": {"r²SCAN+rVV10": 1.33, "HSE06-D3(BJ)": 1.4, "rev-vdW-DF2": 1.19, "RPBE": 2.11, "ωB97M-V on a cluster": 1.52}, "agreement": "The slab's 3 methods with dispersion agree on the sign, and span 0.21 eV, or 16% of r²SCAN+rVV10's value. RPBE, without dispersion, has the same sign as r²SCAN+rVV10.", "zero_point_term_to_add_eV": {"r²SCAN+rVV10": -0.03}}, {"quantity": "reverse barrier", "definition": "The energy of the saddle less that of the path's end.", "eV": {"r²SCAN+rVV10": 1.34, "HSE06-D3(BJ)": 1.33, "rev-vdW-DF2": 1.18, "RPBE": 1.31, "ωB97M-V on a cluster": 1.57}, "agreement": "The slab's 3 methods with dispersion span 0.16 eV, or 12% of r²SCAN+rVV10's value.", "zero_point_term_to_add_eV": {"r²SCAN+rVV10": -0.09}}, {"quantity": "largest rise", "definition": "Each method's own largest rise from one state to a later one, between the reactants and the products, among the states that it calculated. In r²SCAN+rVV10 it's from the adsorbed complex to the saddle.", "eV": {"r²SCAN+rVV10": 1.5, "HSE06-D3(BJ)": 1.56, "rev-vdW-DF2": 1.34, "RPBE": 2.11, "ωB97M-V on a cluster": 1.67}, "agreement": "The slab's 3 methods with dispersion span 0.22 eV, or 15% of r²SCAN+rVV10's value.", "zero_point_term_to_add_eV": {"r²SCAN+rVV10": -0.04}}, {"quantity": "adsorption energy", "definition": "The energy of the adsorbed complex less that of the reactants apart. It's negative where the gas binds, before it reacts. Only places near the reacting sites were searched.", "eV": {"r²SCAN+rVV10": -0.16, "HSE06-D3(BJ)": -0.16, "rev-vdW-DF2": -0.15, "RPBE": 0.05, "ωB97M-V on a cluster": -0.14}, "agreement": "The slab's 3 methods with dispersion agree on the sign, and span 0.01 eV, or 6% of r²SCAN+rVV10's value. RPBE, without dispersion, has the opposite sign to r²SCAN+rVV10.", "zero_point_term_to_add_eV": {"r²SCAN+rVV10": 0.01}}, {"quantity": "reaction energy", "definition": "The energy of the path's end less that of the reactants apart. It's negative where the step releases energy. The product is the minimum in which this path ends, and may not be the lowest.", "eV": {"r²SCAN+rVV10": 0.0, "HSE06-D3(BJ)": 0.07, "rev-vdW-DF2": 0.01, "RPBE": 0.8, "ωB97M-V on a cluster": -0.04}, "agreement": "The slab's 3 methods with dispersion span 0.07 eV.", "zero_point_term_to_add_eV": {"r²SCAN+rVV10": 0.06}}], "rate_constants": {"about": "log₁₀ of rates in s⁻¹ over one saddle at one site, by harmonic transition-state theory. Each takes its method's energies, and r²SCAN+rVV10's quantum vibrations of the atoms that the zero-point terms cover, with those under 50 cm⁻¹ raised to that. The spread is that of the methods with dispersion. It isn't the whole error, since tunnelling, other paths, anharmonic motion and the other atoms' entropy are left out. None is given where a barrier is too low for the theory, or from a molecule that the method binds by under 3kT. They haven't been checked against measurements, and aren't rates of growth or etching.", "tables": [{"of": "From the gas over the saddle. It's for a free site and an ideal gas at 1 Torr, and holds while adsorbed molecules mostly desorb again. None is given where they would mostly fill the site.", "rates": [{"celsius": 25, "log10_per_second": {"r²SCAN+rVV10": -19.3, "HSE06-D3(BJ)": -20.5, "rev-vdW-DF2": -16.9, "RPBE": -32.4, "ωB97M-V on a cluster": -22.5}, "spread_in_decades": 5.6}, {"celsius": 250, "log10_per_second": {"r²SCAN+rVV10": -9.9, "HSE06-D3(BJ)": -10.5, "rev-vdW-DF2": -8.5, "RPBE": -17.3, "ωB97M-V on a cluster": -11.7}, "spread_in_decades": 3.2}, {"celsius": 600, "log10_per_second": {"r²SCAN+rVV10": -4.7, "HSE06-D3(BJ)": -5.1, "rev-vdW-DF2": -3.9, "RPBE": -9.2, "ωB97M-V on a cluster": -5.8}, "spread_in_decades": 1.9}]}, {"of": "From the adsorbed complex over the saddle. The molecule can desorb instead, so this doesn't rank gases by how readily they react.", "rates": [{"celsius": 25, "log10_per_second": {"r²SCAN+rVV10": -13.6, "HSE06-D3(BJ)": -14.8, "rev-vdW-DF2": -11.0, "RPBE": null, "ωB97M-V on a cluster": -16.5}, "spread_in_decades": 5.5}, {"celsius": 250, "log10_per_second": {"r²SCAN+rVV10": -3.4, "HSE06-D3(BJ)": -4.0, "rev-vdW-DF2": -1.8, "RPBE": null, "ωB97M-V on a cluster": null}}]}, {"of": "Backwards from the path's end over the saddle.", "rates": [{"celsius": 25, "log10_per_second": {"r²SCAN+rVV10": -8.2, "HSE06-D3(BJ)": -8.1, "rev-vdW-DF2": -5.6, "RPBE": -7.8, "ωB97M-V on a cluster": -12.1}, "spread_in_decades": 6.5}, {"celsius": 250, "log10_per_second": {"r²SCAN+rVV10": 1.0, "HSE06-D3(BJ)": 1.1, "rev-vdW-DF2": 2.6, "RPBE": 1.3, "ωB97M-V on a cluster": -1.2}, "spread_in_decades": 3.8}, {"celsius": 600, "log10_per_second": {"r²SCAN+rVV10": 6.0, "HSE06-D3(BJ)": 6.0, "rev-vdW-DF2": 6.9, "RPBE": 6.1, "ωB97M-V on a cluster": 4.7}, "spread_in_decades": 2.2}]}]}, "notes": ["A separate search over sites and conformers found no product of this equation alone that lies more than 0.05 eV below this path's."], "states": {"about": "All of these are r²SCAN+rVV10's, unless a key names another method. An atom's number is its place in the cell, and a bonded neighbour is any atom within about 1.3 times the sum of the covalent radii, which at a saddle can be a mere contact. Energies count from the surface before the step, with any arriving gas far away. An imaginary wavenumber is from DFT's curvature along a direction that the optimiser's model gave, so its size is roughly a lower limit. Stiff vibrations are the harmonic ones above 1300 cm⁻¹, of the atoms around the reacting bonds alone. A slab's gap and edges are those of the whole thin slab at its k-points, surface states and underside included, so they aren't the material's own. Those points omit Γ, so they can overstate even the slab's gap, and serve only to compare states. Where a molecule has no bound empty level, its LUMO is a state of its box. The dipole is the whole cell's, and is positive where its positive end is on top. Bader's charges are left out where their basins were doubtful, and on a slab with covalent bonds between like atoms, where their signs can mislead. Hirshfeld's are on another scale, and are usually several times smaller. ", "in_order": [{"state": "the surface before the step", "is": "a minimum", "lengths_Å": {"Si49–Si41": 2.38}, "bonded_neighbours_Å": {"Si41": "Si37 2.37, Si49 2.38, Si50 2.38, Si34 2.40", "Si49": "Cl73 2.06, Si48 2.38, Si41 2.38, Si52 2.43"}, "hirshfeld_charges_e": {"Si41": -0.01, "Si49": 0.1}, "gap_eV": {"r²SCAN+rVV10": 1.46, "HSE06-D3(BJ)": 1.91}, "band_edges_from_the_vacuum_eV": {"r²SCAN+rVV10": {"highest_filled": -6.37, "lowest_empty": -4.92}, "HSE06-D3(BJ)": {"highest_filled": -6.7, "lowest_empty": -4.79}}, "dipole_e_Å": -0.66}, {"state": "the arriving gas", "is": "a molecule of HCl", "lengths_Å": {"Cl81–H82": 1.28}, "stiff_vibrations_per_cm": [2979], "bonded_neighbours_Å": {"Cl81": "H82 1.28", "H82": "Cl81 1.28"}, "hirshfeld_charges_e": {"Cl81": -0.11, "H82": 0.11}, "homo_lumo_gap_eV": {"r²SCAN+rVV10": 7.79, "HSE06-D3(BJ)": 8.3}}, {"state": "the adsorbed complex", "is": "a minimum off the path, the lowest that was found with the gas whole, which may lie at another site", "energy_eV": -0.16, "lengths_Å": {"Cl81–H82": 1.28, "H82–Cl74": 2.74, "H82–Cl73": 2.88}, "stiff_vibrations_per_cm": [2928], "bonded_neighbours_Å": {"Cl73": "Si49 2.06", "Cl74": "Si50 2.07", "Cl81": "H82 1.28", "H82": "Cl81 1.28"}, "hirshfeld_charges_e": {"Cl73": -0.08, "Cl74": -0.08, "Cl81": -0.12, "H82": 0.07}, "gap_eV": {"r²SCAN+rVV10": 1.46, "HSE06-D3(BJ)": 1.91}, "dipole_e_Å": -0.84}, {"state": "the path's start", "is": "a minimum", "energy_eV": 0.09, "lengths_Å": {"Si49–Cl81": 3.79, "Si41–H82": 3.34, "Cl81–H82": 1.3, "Si49–Si41": 2.4}}, {"state": "the saddle", "is": "a saddle", "energy_eV": 1.33, "lengths_Å": {"Si49–Cl81": 2.95, "Si41–H82": 1.71, "Cl81–H82": 1.82, "Si49–Si41": 2.75}, "angles_deg": {"H82–Cl81–Si49": 34, "Si41–Si49–Cl81": 72, "Cl81–H82–Si41": 143, "Si49–Si41–H82": 38}, "imaginary_wavenumber_per_cm": 548, "bonded_neighbours_Å": {"Si41": "H82 1.71, Si37 2.36, Si50 2.37, Si34 2.41, Si49 2.75", "Si49": "H82 1.76, Cl73 2.04, Si48 2.38, Si52 2.41, Si41 2.75", "Cl81": "none", "H82": "Si41 1.71, Si49 1.76"}, "hirshfeld_charges_e": {"Si41": 0.05, "Si49": 0.16, "Cl81": -0.16, "H82": -0.04}, "gap_eV": {"r²SCAN+rVV10": 1.46, "HSE06-D3(BJ)": 1.91}, "dipole_e_Å": -0.7}, {"state": "the path's end", "is": "a minimum", "energy_eV": 0.0, "lengths_Å": {"Si49–Cl81": 2.06, "Si41–H82": 1.49, "Cl81–H82": 2.57, "Si49–Si41": 3.61}, "stiff_vibrations_per_cm": [2135], "bonded_neighbours_Å": {"Si41": "H82 1.49, Si37 2.35, Si34 2.36, Si50 2.37", "Si49": "Cl81 2.06, Cl73 2.07, Si52 2.43, Si48 2.44", "Cl81": "Si49 2.06", "H82": "Si41 1.49"}, "hirshfeld_charges_e": {"Si41": 0.05, "Si49": 0.18, "Cl81": -0.07, "H82": -0.09}, "gap_eV": {"r²SCAN+rVV10": 1.56, "HSE06-D3(BJ)": 2.02}, "dipole_e_Å": -0.67}]}, "structures": {"about": "Positions in Å of the reacting groups and the atoms that hold them, with the vacuum along +z. The minima and saddles are r²SCAN+rVV10's. The slab is periodic in its plane, so two bonded atoms may be printed a cell apart.", "the path's start": "Si34 2.77 8.32 12.49; Si37 5.53 5.56 12.19; Si41 4.23 6.84 13.74; Si48 1.47 4.09 13.62; Si49 3.33 4.92 14.86; Si50 6.16 7.76 14.80; Si52 5.07 3.25 14.78; Cl73 2.88 5.04 16.86; Cl81 2.63 8.29 16.44; H82 3.91 8.42 16.67", "the saddle": "Si34 2.75 8.35 12.44; Si37 5.54 5.50 12.16; Si41 4.32 6.92 13.59; Si48 1.47 4.05 13.65; Si49 3.34 4.74 14.95; Si50 6.12 7.82 14.84; Si52 5.17 3.19 14.76; Cl73 3.17 4.87 16.98; Cl81 1.44 6.98 15.30; H82 3.07 6.46 14.66", "the path's end": "Si34 2.77 8.38 12.34; Si37 5.56 5.56 12.12; Si41 4.29 6.98 13.48; Si48 1.44 3.99 13.83; Si49 3.10 4.31 15.60; Si50 6.07 7.81 14.81; Si52 5.13 3.19 14.90; Cl73 2.71 2.96 17.12; Cl81 3.06 6.07 16.67; H82 3.40 5.97 14.12"}, "run_times": ["search for the step's paths with the learned potential PET-MAD and D3(BJ) (82 atoms): 1,383 s on 16 vCPUs (AMD EPYC).", "starts for a second search with the learned potential PET-MAD and D3(BJ) (82 atoms): 211 s on 8 vCPUs (AMD EPYC).", "searches for saddles and their ends with a learned potential, and not DFT (82 atoms): 54 s on one shared H100.", "single points on a second search's paths with the learned potential PET-MAD and D3(BJ) (82 atoms): 70 s on 4 vCPUs (AMD EPYC).", "search for the lowest product with the learned potential PET-MAD and D3(BJ) (82 atoms): 230 s on 16 vCPUs (AMD EPYC).", "first guesses at the step's saddles with the learned potential PET-MAD and D3(BJ) (82 atoms): 225 s on 16 vCPUs (AMD EPYC).", "relaxations with a learned potential, and not DFT (82 atoms): 17 s on one shared H100.", "checks of the proposed structures with the learned potential PET-MAD and D3(BJ) (82 atoms): 20 s on 8 vCPUs (AMD EPYC).", "single points of a molecule or a capped cluster in HSE06-D3(BJ), ωB97M-V, r²SCAN+rVV10, in a triple-zeta basis, in PySCF, 4 runs (25 to 27 atoms): 227 to 293 s each on 16 vCPUs (AMD EPYC, Intel Xeon).", "single points of a molecule or a capped cluster in HSE06-D3(BJ), ωB97M-V, r²SCAN+rVV10, in a triple-zeta basis, in PySCF (2 atoms): 6 s on 8 vCPUs (AMD EPYC)."]}